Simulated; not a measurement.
{"reaction": "[Ce(H₂O)₈]³⁺ + C₅H₈NO₂⁻ ⇌ [Ce(C₅H₈NO₂)(H₂O)₇]²⁺ + H₂O", "what": "Binding of C₅H₈NO₂⁻, to give Ce(III) with 1 × L-prolinate, at a net charge of +2", "ligand": {"name": "L-prolinate", "as_a_neutral_molecule": "C₅H₉NO₂", "SMILES_without_its_movable_protons,_and_with_its_donors_numbered": "[O-:2]C(=[O:3])[C@@H]1CCC[NH:1]1"}, "about": "An equilibrium in water at 25 °C and infinite dilution, of the sort that decides what wet etches, cleans and polishes dissolve and keep in solution. A complex here has one central atom, and is given in its lowest form found, with whatever number of bound waters that has. Ions and ligands are crossed to fill series, so many of these species would really precipitate, polymerise or react further, or form too slowly to be seen, and none of that is considered.", "series": ["Binding of C₅H₈NO₂⁻, to give M(III) with 1 × L-prolinate, at a net charge of +2", "Binding of L, with a charge of −1, to give Ce(III) with 1 × L, at a net charge of +2", "Binding of C₅H₈NO₂⁻, to give Ce(III) with n × L-prolinate, at a net charge of +3 − n"], "method": {"solvent": "There are two models of the water, both inside a continuum. The fuller one gives each solute 12 explicit outer waters, beyond any that are bound to its centre. The other has no outer waters. The continuum has no hydrogen bonds, and hydrates small or highly charged ions too weakly, so without outer waters a reaction that neutralises charge is often too favourable by many powers of ten.", "structures": "The learned potential OrbMol-v2, with a cheap continuum and corrections from DFT, searched the number of bound waters, the donors, the protons' places, the shape and the conformation. The lowest forms were then relaxed in B3LYP-D4 by PySCF, in C-PCM water with SMD's radii, with def2-SVP on H to F, def2-TZVP on heavier atoms (less the main groups' f functions), and diffuse functions on N, chalcogens and halogens. They were ranked by their free energy in ωB97M-V, the main method, less 8 kJ/mol for each bound water, which is our estimate of its gain from outer waters. The lowest was given outer waters, as were any close second and any likely form with one or two more bound waters, which may last only among outer ones. The lowest of those was then taken, by that method and the potential's vibrations, or by DFT's own where those were in doubt. It's used in every method. The model with no outer waters uses the form from which that cluster was begun, which needn't be its own lowest. Except under its clusters, a species is described below as it is with no outer waters.", "outer_waters": "The learned potential searched about 250 arrangements of the outer waters on that form, and B3LYP-D4 relaxed the whole of the likeliest cluster in which the solute keeps its protons and ligands. Its vibrations are from one-sided differences of DFT's forces, less the potential's estimate of their anharmonic error. A solute X has the chemical potential of X(H₂O)₁₂, less that of (H₂O)₁₂ at a twelfth of the liquid's concentration. One minimum so stands for the liquid's many arrangements. Bound waters may come off as it relaxes, which leaves more than 12 outer ones, and those further ones are subtracted at water's own chemical potential. The solute's conformation isn't searched again among the waters, so it may keep an inner hydrogen bond that they would really open. A free ligand, or an ion with only water's ligands, usually has the mean of two or three independent searches. Any CCSD(T) value with outer waters is ωB97M-V's, plus what CCSD(T) changes in the reaction without them, in which each proton is for this counted as H₃O⁺ less H₂O. There is none if a species has another form among the waters.", "free_energies": "All methods share the terms for nuclear motion: a rigid rotor with B3LYP-D4's unscaled harmonic vibrations, from differences of its forces, with Grimme's free-rotor entropy for modes under about 100 cm⁻¹. Small imaginary wavenumbers, which waters' nearly free turns often give, count as real. The terms include the spin's multiplicity and the symmetry number, which for a complex and its clusters is that of its donors on the nearest ideal polyhedron, halved if it's chiral and its ligand isn't. A linear complex has the whole molecule's, if that is larger. Other forms, conformers and orbital degeneracy aren't counted. Solutes are at 1 mol/L, and water is the pure liquid.", "stand_ins": "So it searched again, with a closed-shell element standing in for the centre, for the forms and outer waters of [Ce(H₂O)₈]³⁺, and for the forms and outer waters of [Ce(C₅H₈NO₂)(H₂O)₇]²⁺. DFT relaxed both results with the real element, and the second was taken if it was clearly lower or a new form.", "energies": "Final energies are single points by PySCF, in the def2-TZVPD basis with density fitting, in SMD's continuum of water at 25 °C, with SMD18's radii for Br and I and at least 2 Å for each metal. Elements past Kr have def2's scalar-relativistic core potentials, and there is no other relativity, no spin–orbit coupling and no counterpoise correction. The second continuum is C-PCM, with 1.2 times the van der Waals radii (1.32 Å for H, and at least 2.4 Å for metals) and no surface tensions. The values in a vacuum are on the same structures. There most ions with two or more negative charges don't bind their last electrons, which only the basis holds in. Ce has def2-TZVP, with no diffuse functions. Open shells are unrestricted. Several fillings of the centre's open shell were tried where its levels lie close. ", "water": "With outer waters, a water molecule's chemical potential is the step from (H₂O)₁₂ to (H₂O)₁₃, by the means of about 16 searches of each. Without them, it's that of one molecule in the continuum, at 55.34 mol/L.", "properties": "Charges, spins and Wiberg's bond orders are of ωB97M-V's orbitals in SMD, in intrinsic atomic orbitals that are built on the free atoms' Hartree–Fock orbitals. The frontier levels are that calculation's too, where the lowest empty one is often a diffuse state, and the dipole is about the centre of mass.", "tests": "Of 464 species that were searched again with twice the starts, 13 came out over 14 kJ/mol lower with outer waters, which is 2.5 powers of ten in a constant, and 13 as much higher. The largest fall was 25 kJ/mol. Of 925 searches of outer waters on ions that had several, 1 ended over 25 kJ/mol above their middle one, or the lower of two. Such a stray is left out, but wouldn't be noticed in a complex with a ligand, which nearly always has only one. In 189 reactions with no outer waters, ωB97M-V/def2-QZVPPD was 2.9 kJ/mol from the main method on average (4.2% of their free energies' mean size). In 189 reactions with no outer waters, ωB97M-V by Psi4 was 0.9 kJ/mol from the main method on average (1.3% of their free energies' mean size).", "runs": "The runs below include those on rival forms, whose warnings needn't apply to the forms that are used."}, "results": [{"model": "with 12 outer waters", "equation": "[Ce(H₂O)₈]³⁺ + C₅H₈NO₂⁻ ⇌ [Ce(C₅H₈NO₂)(H₂O)₇]²⁺ + H₂O", "known_error": "Against 553 binding constants that were measured, or follow from measured constants, ωB97M-V's values with 12 outer waters were 2.5 powers of ten off on average (50% of their mean size), with a mean error of +1.8. The other methods' average misses were: PBE0-D3(BJ) 3.3, r²SCAN-D4 2.9, CCSD(T) 2.5 (on 131). Between like-charged cases that differ only in the ion or the ligand, the 2741 changes were off by 67% of their measured mean size, and 92% of the 1754 of a power of ten or more had the right sign. Within one oxidation state, the 2708 changes were off by 67% of their measured mean size, and 92% of the 1736 of a power of ten or more had the right sign. The check of ωB97M-V, whose marks were 2 powers of ten, 50% and 85%, was missed. For the 172 with a ligand that we class, like this one, as binding by two donors, the mean error was +2.3, with a standard deviation of 1.8. For the 51 with this case's charges, the mean error was +0.3, with a standard deviation of 2.1. For the 12 with this ion, the mean error was +1.8, with a standard deviation of 2.0. Too few have this ligand to give an error for those.", "scatter": "Independent searches of one solute's outer waters scatter by about 6 kJ/mol, which here is a standard deviation of about 1.4 in the value.", "log₁₀ K of binding": {"ωB97M-V": 4.9, "PBE0-D3(BJ)": 3.3, "r²SCAN-D4": 4.1}, "agreement": "The 3 methods agree in sign, and span 1.6, or 33% of ωB97M-V's value. They share the structures and the model of the water, whose errors aren't in that spread."}, {"model": "with no outer waters", "equation": "[Ce(H₂O)₈]³⁺ + C₅H₈NO₂⁻ ⇌ [Ce(C₅H₈NO₂)(H₂O)₇]²⁺ + H₂O", "known_error": "Against 553 binding constants that were measured, or follow from measured constants, ωB97M-V's values with no outer waters were 9.3 powers of ten off on average (185% of their mean size), with a mean error of +9.3. The other methods' average misses were: PBE0-D3(BJ) 10.0, r²SCAN-D4 10.1, LC-ωPBE-D3(BJ) 10.4, CCSD(T) 9.1 (on 188). Between like-charged cases that differ only in the ion or the ligand, the 2741 changes were off by 121% of their measured mean size, and 93% of the 1754 of a power of ten or more had the right sign. Within one oxidation state, the 2708 changes were off by 120% of their measured mean size, and 93% of the 1736 of a power of ten or more had the right sign. The check of ωB97M-V, whose marks were 2 powers of ten, 50% and 85%, was missed. For the 172 with a ligand that we class, like this one, as binding by two donors, the mean error was +9.8, with a standard deviation of 4.6. For the 51 with this case's charges, the mean error was +10.5, with a standard deviation of 5.4. For the 12 with this ion, the mean error was +8.8, with a standard deviation of 4.4. Too few have this ligand to give an error for those.", "log₁₀ K of binding": {"ωB97M-V": 8.0, "PBE0-D3(BJ)": 8.0, "r²SCAN-D4": 8.1, "LC-ωPBE-D3(BJ)": 8.3}, "agreement": "The 4 methods agree in sign, and span 0.3, or 4% of ωB97M-V's value. They share the structures and the model of the water, whose errors aren't in that spread.", "in_another_continuum": {"ωB97M-V in C-PCM": 16.5}}], "free_energy's_parts_kJ_per_mol": {"ωB97M-V energy in a vacuum": -1211.1, "ωB97M-V SMD solvation": 1126.4, "B3LYP-D4 nuclear motion, with spin and symmetry": 39.0, "total with no outer waters": -45.6, "ωB97M-V change to the model with outer waters": 17.4, "total with 12 outer waters": -28.2}, "species": [{"species": "[Ce(H₂O)₈]³⁺", "spin": "doublet", "spins_tried": ["doublet"], "ωB97M-V_⟨S²⟩": 0.75, "coordination_number": 8, "shape": "square antiprismatic", "bonds_to_the_centre": [{"donor": "H₂O", "B3LYP-D4_lengths_Å": [2.553, 2.557, 2.558, 2.562, 2.57, 2.571, 2.587, 2.587], "ωB97M-V_bond_orders": [0.32, 0.32, 0.32, 0.32, 0.31, 0.31, 0.3, 0.3]}], "ωB97M-V_charges_e": {"Ce": 1.59, "H₂O, on average": 0.18}, "ωB97M-V_spin_on_the_centre": 1.0, "most_positive_proton": {"on": "O", "ωB97M-V_charge_e": 0.432, "B3LYP-D4_bond_length_Å": 0.971}, "ωB97M-V_levels_eV": {"highest filled": -9.406, "lowest empty": 0.148}, "ωB97M-V_dipole_D": 0.64, "ωB97M-V_SMD_solvation_energy_kJ_per_mol": -1853.2, "B3LYP-D4_zero_point_energy_kJ_per_mol": 493.0, "symmetry_number": 8, "searched": {"relaxations by the learned potential": 528, "constitutions ranked by DFT": 22, "forms that DFT began to relax": 13}, "other_forms": [{"form": "[Ce(H₂O)₉]³⁺", "spin": "doublet", "shape": "tricapped trigonal prismatic", "donors": {"H₂O": 9}, "free_energy_above_it_with_no_outer_waters_kJ_per_mol": {"ωB97M-V": -2.5, "PBE0-D3(BJ)": 3.0, "r²SCAN-D4": -5.6, "LC-ωPBE-D3(BJ)": 4.5}}, {"form": "[Ce(H₂O)₇]³⁺", "spin": "doublet", "shape": "capped octahedral", "donors": {"H₂O": 7}, "free_energy_above_it_with_no_outer_waters_kJ_per_mol": {"ωB97M-V": 10.2, "PBE0-D3(BJ)": 6.1, "r²SCAN-D4": 14.4, "LC-ωPBE-D3(BJ)": 4.2}}], "forms_compared_with_outer_waters": {"about": "Each is from its own search, and as DFT left it. ", "forms": [{"form": "[Ce(H₂O)₈]³⁺", "spin": "doublet", "shape": "square antiprismatic", "donors": {"H₂O": 8}}, {"form": "[Ce(H₂O)₉]³⁺", "spin": "doublet", "shape": "capped square antiprismatic", "donors": {"H₂O": 9}}]}, "its_clusters_with_outer_waters": [{"hydrogen_bonds_given_to_the_outer_waters": 15, "hydrogen_bonds_taken_from_them": 6, "ωB97M-V_charge_on_them_e": 0.63, "B3LYP-D4_bonds_to_the_centre_Å": {"H₂O": [2.527, 2.54, 2.597, 2.598, 2.6, 2.601, 2.615, 2.618]}, "ωB97M-V_chemical_potential_less_that_with_no_outer_waters_kJ_per_mol": -4.1}, {"hydrogen_bonds_given_to_the_outer_waters": 15, "hydrogen_bonds_taken_from_them": 2, "ωB97M-V_charge_on_them_e": 0.85, "B3LYP-D4_bonds_to_the_centre_Å": {"H₂O": [2.527, 2.531, 2.538, 2.554, 2.568, 2.568, 2.625, 2.665]}, "ωB97M-V_chemical_potential_less_that_with_no_outer_waters_kJ_per_mol": -20.2}]}, {"species": "C₅H₈NO₂⁻", "spin": "singlet", "most_positive_proton": {"on": "N", "ωB97M-V_charge_e": 0.29, "B3LYP-D4_bond_length_Å": 1.019}, "ωB97M-V_most_negative_donor's_charge_e": -0.79, "ωB97M-V_levels_eV": {"highest filled": -8.525, "lowest empty": 1.207}, "ωB97M-V_dipole_D": 11.22, "ωB97M-V_SMD_solvation_energy_kJ_per_mol": -295.2, "B3LYP-D4_zero_point_energy_kJ_per_mol": 343.4, "symmetry_number": 1, "searched": {"relaxations by the learned potential": 176, "constitutions ranked by DFT": 1, "forms that DFT began to relax": 3}, "its_clusters_with_outer_waters": [{"hydrogen_bonds_given_to_the_outer_waters": 0, "hydrogen_bonds_taken_from_them": 6, "ωB97M-V_charge_on_them_e": -0.45, "ωB97M-V_chemical_potential_less_that_with_no_outer_waters_kJ_per_mol": -16.0}, {"hydrogen_bonds_given_to_the_outer_waters": 0, "hydrogen_bonds_taken_from_them": 6, "ωB97M-V_charge_on_them_e": -0.45, "ωB97M-V_chemical_potential_less_that_with_no_outer_waters_kJ_per_mol": -12.0}, {"hydrogen_bonds_given_to_the_outer_waters": 0, "hydrogen_bonds_taken_from_them": 7, "ωB97M-V_charge_on_them_e": -0.48, "ωB97M-V_chemical_potential_less_that_with_no_outer_waters_kJ_per_mol": -19.4}]}, {"species": "[Ce(C₅H₈NO₂)(H₂O)₇]²⁺", "spin": "doublet", "spins_tried": ["doublet"], "ωB97M-V_⟨S²⟩": 0.75, "coordination_number": 9, "shape": "tricapped trigonal prismatic", "bonds_to_the_centre": [{"donor": "carboxyl O of C₅H₈NO₂", "B3LYP-D4_lengths_Å": [2.436], "ωB97M-V_bond_orders": [0.43]}, {"donor": "amine N of C₅H₈NO₂", "B3LYP-D4_lengths_Å": [2.65], "ωB97M-V_bond_orders": [0.33]}, {"donor": "H₂O", "B3LYP-D4_lengths_Å": [2.623, 2.625, 2.626, 2.626, 2.627, 2.63, 2.651], "ωB97M-V_bond_orders": [0.28, 0.28, 0.28, 0.28, 0.28, 0.28, 0.27]}], "ωB97M-V_charges_e": {"Ce": 1.44, "C₅H₈NO₂": -0.51, "H₂O, on average": 0.15}, "ωB97M-V_spin_on_the_centre": 1.01, "most_positive_proton": {"on": "O", "ωB97M-V_charge_e": 0.426, "B3LYP-D4_bond_length_Å": 0.97}, "ωB97M-V_levels_eV": {"highest filled": -8.884, "lowest empty": 0.293}, "ωB97M-V_dipole_D": 19.02, "ωB97M-V_SMD_solvation_energy_kJ_per_mol": -991.2, "B3LYP-D4_zero_point_energy_kJ_per_mol": 788.3, "symmetry_number": 1, "searched": {"relaxations by the learned potential": 980, "constitutions ranked by DFT": 131, "forms that DFT began to relax": 34}, "other_forms": [{"form": "[Ce(C₅H₈NO₂)(H₂O)₈]²⁺", "spin": "doublet", "shape": "capped square antiprismatic", "donors": {"carboxyl O of C₅H₈NO₂": 1, "H₂O": 8}, "free_energy_above_it_with_no_outer_waters_kJ_per_mol": {"ωB97M-V": 9.7, "PBE0-D3(BJ)": 7.3, "r²SCAN-D4": 1.1, "LC-ωPBE-D3(BJ)": 15.8}}, {"form": "[Ce(C₅H₈NO₂)(H₂O)₇]²⁺", "spin": "doublet", "shape": "square antiprismatic", "donors": {"carboxyl O of C₅H₈NO₂": 1, "H₂O": 7}, "free_energy_above_it_with_no_outer_waters_kJ_per_mol": {"ωB97M-V": 8.3, "PBE0-D3(BJ)": 0.7, "r²SCAN-D4": -0.3, "LC-ωPBE-D3(BJ)": 6.8}}], "B3LYP-D4_harmonic_wavenumbers_cm⁻¹": "31i 36 46 57 67 68 75 83 95 100 103 106 113 114 122 127 132 141 147 150 156 170 175 179 187 192 197 204 210 220 226 232 237 251 275 289 301 303 317 335 344 371 372 385 387 395 430 435 442 453 470 577 639 707 784 864 875 888 931 946 963 1006 1032 1085 1110 1191 1209 1240 1276 1317 1332 1344 1366 1403 1434 1446 1461 1475 1559 1562 1565 1566 1569 1570 1573 1602 3042 3045 3057 3068 3110 3123 3129 3533 3738 3758 3759 3760 3761 3763 3765 3827 3837 3838 3839 3840 3842 3844", "B3LYP-D4_atoms_Å": "Ce 0.000 0.000 0.000; O -2.859 -2.779 -2.218; C -2.366 -1.838 -1.565; O -1.113 -1.681 -1.369; C -3.319 -0.800 -0.970; C -4.067 0.006 -2.056; C -4.379 1.326 -1.346; C -3.096 1.567 -0.548; N -2.639 0.215 -0.117; H -4.050 -1.355 -0.361; H -4.956 -0.526 -2.420; H -3.400 0.188 -2.916; H -5.236 1.200 -0.664; H -4.607 2.148 -2.040; H -2.329 2.019 -1.196; H -3.225 2.216 0.330; H -2.923 0.065 0.850; O 1.530 -2.052 -0.601; O 2.326 0.913 -0.884; O 0.113 2.623 0.102; O -0.900 -1.888 1.586; O -0.242 0.862 -2.465; O -0.847 0.986 2.282; O 1.788 -0.377 1.885; H 2.425 0.853 -1.847; H -1.383 1.792 2.226; H 2.617 -0.779 1.580; H -0.258 -2.166 2.258; H 2.350 -1.822 -1.066; H -0.737 3.088 0.151; H -1.080 0.566 -2.854; H -1.384 0.357 2.790; H 3.100 0.453 -0.521; H 0.994 -2.541 -1.248; H -0.256 1.829 -2.544; H 2.055 0.426 2.360; H -1.125 -2.696 1.098; H 0.584 3.030 -0.642", "forms_compared_with_outer_waters": {"about": "Each is from its own search, and as DFT left it. Their free energies are by ωB97M-V and the learned potential's vibrations, and are unsure by about 10 kJ/mol. ", "forms": [{"form": "[Ce(C₅H₈NO₂)(H₂O)₇]²⁺", "spin": "doublet", "shape": "capped square antiprismatic", "donors": {"carboxyl O of C₅H₈NO₂": 1, "amine N of C₅H₈NO₂": 1, "H₂O": 7}, "free_energy_kJ_per_mol": 0}, {"form": "[Ce(C₅H₈NO₂)(H₂O)₈]²⁺", "spin": "doublet", "shape": "capped square antiprismatic", "donors": {"carboxyl O of C₅H₈NO₂": 1, "H₂O": 8}, "free_energy_kJ_per_mol": 7}]}, "its_clusters_with_outer_waters": [{"hydrogen_bonds_given_to_the_outer_waters": 13, "hydrogen_bonds_taken_from_them": 6, "ωB97M-V_charge_on_them_e": 0.45, "B3LYP-D4_bonds_to_the_centre_Å": {"carboxyl O of C₅H₈NO₂": [2.454], "amine N of C₅H₈NO₂": [2.683], "H₂O": [2.56, 2.603, 2.623, 2.643, 2.656, 2.668, 2.669]}, "ωB97M-V_chemical_potential_less_that_with_no_outer_waters_kJ_per_mol": -19.6}], "the_first_cluster's_B3LYP-D4_atoms_Å": "Ce 0.000 0.000 0.000; O -2.901 -3.023 -1.798; C -2.409 -1.961 -1.328; O -1.165 -1.735 -1.287; C -3.365 -0.909 -0.783; C -4.137 -0.176 -1.902; C -4.489 1.159 -1.240; C -3.221 1.479 -0.442; N -2.678 0.158 -0.011; H -4.083 -1.436 -0.134; H -5.011 -0.750 -2.238; H -3.478 -0.012 -2.770; H -5.346 1.028 -0.559; H -4.742 1.947 -1.965; H -2.483 1.987 -1.080; H -3.401 2.113 0.436; H -2.887 0.022 0.976; O 1.352 -2.221 -0.345; O 2.179 0.675 -1.384; O 0.243 2.548 -0.057; O -0.896 -1.885 1.664; O -0.603 0.752 -2.418; O -0.852 1.133 2.246; O 2.040 -0.044 1.679; H 2.287 0.114 -2.190; H -1.250 2.024 2.111; H 2.923 -0.092 1.245; H -0.139 -2.102 2.265; H 2.233 -2.291 -0.780; H -0.402 3.122 0.411; H -0.472 0.039 -3.084; H -1.510 0.602 2.757; H 2.995 0.519 -0.862; H 0.729 -2.699 -0.917; H -0.076 1.514 -2.724; H 2.049 0.726 2.292; H -1.159 -2.739 1.247; H 0.465 2.960 -0.915; O 1.301 -2.160 3.254; H 1.830 -2.950 3.065; H 1.711 -1.439 2.718; O -1.702 -4.326 0.571; H -2.105 -4.133 -0.298; H -0.930 -4.876 0.368; O -2.515 -0.666 3.473; H -3.446 -0.631 3.206; H -2.077 -1.266 2.820; O 2.492 -0.921 -3.601; H 2.948 -0.519 -4.355; H 1.567 -1.109 -3.907; O 1.416 1.979 3.466; H 0.534 1.636 3.173; H 1.529 1.667 4.377; O 4.298 -0.266 0.139; H 4.330 -1.055 -0.452; H 5.202 0.073 0.209; O -0.115 -1.264 -4.279; H -0.515 -2.163 -4.128; H -0.318 -1.038 -5.199; O 3.780 -2.286 -1.627; H 3.421 -1.901 -2.463; H 4.201 -3.125 -1.865; O 0.563 4.625 3.406; H 0.981 3.733 3.463; H 1.223 5.186 2.970; O 1.209 2.916 -2.602; H 1.716 3.552 -3.129; H 1.848 2.252 -2.257; O -1.235 -3.707 -3.852; H -1.822 -3.562 -3.065; H -0.570 -4.347 -3.556; O -1.404 3.765 1.739; H -2.206 4.305 1.702; H -0.771 4.219 2.353"}], "run_times": ["a search by a learned potential (OrbMol-v2, with a cheap continuum), with single points by B3LYP-D4 in C-PCM water in PySCF, 3 runs (3 to 31 atoms): 18 to 640 s each on 8 vCPUs (AMD EPYC).", "relaxation of the likeliest forms by B3LYP-D4 in C-PCM water, in PySCF, 6 runs (28 to 38 atoms): 551 to 5,102 s each on 16 vCPUs (AMD EPYC, Intel Xeon).", "a search by a learned potential (OrbMol-v2, with a cheap continuum), with single points and forces by B3LYP-D4 in C-PCM water in PySCF (31 atoms): 680 s on 8 vCPUs (AMD EPYC).", "a search by a learned potential (OrbMol-v2, with a cheap continuum and a closed-shell stand-in for the centre), with single points by B3LYP-D4 in C-PCM water in PySCF (28 atoms): 506 s on 8 vCPUs (AMD EPYC).", "a search by a learned potential (OrbMol-v2, with a cheap continuum and a closed-shell stand-in for the centre), with single points and forces by B3LYP-D4 in C-PCM water in PySCF (28 atoms): 740 s on 8 vCPUs (AMD EPYC).", "relaxation of the likeliest forms by B3LYP-D4 in C-PCM water, in PySCF (19 atoms): 372 s on 8 vCPUs (AMD EPYC).", "relaxation of the likeliest forms by B3LYP-D4 in C-PCM water, in PySCF, 2 runs (3 to 16 atoms): 17 to 115 s each on 4 vCPUs (AMD EPYC).", "vibrations by B3LYP-D4 in C-PCM water, in PySCF (3 atoms): 5 s on 4 vCPUs (AMD EPYC).", "def2-TZVPD single points in PySCF, in four functionals in SMD water, and in ωB97M-V also in C-PCM and a vacuum, 6 runs (3 to 25 atoms): 11 to 1,155 s each on 4 vCPUs (AMD EPYC, Intel Xeon).", "def2-TZVPD single points in PySCF, in four functionals in SMD water, and in ωB97M-V also in C-PCM and a vacuum, 9 runs (28 to 35 atoms): 748 to 3,107 s each on 8 vCPUs (AMD EPYC, Intel Xeon).", "vibrations by B3LYP-D4 in C-PCM water, in PySCF, 11 runs (28 to 41 atoms): 1,016 to 3,702 s each on 32 vCPUs (AMD EPYC, Intel Xeon).", "vibrations by B3LYP-D4 in C-PCM water, in PySCF, 3 runs (16 to 25 atoms): 117 to 1,107 s each on 16 vCPUs (AMD EPYC).", "a search of outer waters by a learned potential (OrbMol-v2, with a cheap continuum), 9 runs (52 to 77 atoms): 767 to 2,445 s each on 32 vCPUs (AMD EPYC, Intel Xeon).", "relaxation with outer waters by B3LYP-D4 in C-PCM water, in PySCF, 12 runs (61 to 77 atoms): 1,302 to 6,364 s each on 32 vCPUs (AMD EPYC, Intel Xeon).", "a search of outer waters by a learned potential (OrbMol-v2, with a cheap continuum), with a closed-shell stand-in for the centre, 6 runs (61 to 77 atoms): 1,698 to 2,475 s each on 32 vCPUs (AMD EPYC, Intel Xeon).", "def2-TZVPD single points in PySCF, in three functionals in SMD water, 4 runs (61 to 64 atoms): 1,321 to 1,954 s each on 32 vCPUs (AMD EPYC, Intel Xeon).", "vibrations with outer waters by B3LYP-D4 in C-PCM water, in PySCF, 26 runs (52 to 74 atoms): 1,234 to 8,169 s each on 32 vCPUs (AMD EPYC, Intel Xeon).", "relaxation with outer waters by B3LYP-D4 in C-PCM water, in PySCF, 3 runs (52 atoms): 549 to 745 s each on 16 vCPUs (AMD EPYC).", "def2-TZVPD single points in PySCF, in three functionals in SMD water, 3 runs (52 atoms): 971 to 1,233 s each on 16 vCPUs (AMD EPYC, Intel Xeon).", "a search by a learned potential (OrbMol-v2, with a cheap continuum), with single points by B3LYP-D4 in C-PCM water in PySCF, 2 runs (38 atoms): 1,835 to 2,330 s each on 16 vCPUs (AMD EPYC).", "a search by a learned potential (OrbMol-v2, with a cheap continuum), with single points and forces by B3LYP-D4 in C-PCM water in PySCF (41 atoms): 4,539 s on 16 vCPUs (AMD EPYC).", "relaxation of the likeliest forms by B3LYP-D4 in C-PCM water, in PySCF, 3 runs (41 atoms): 3,396 to 6,473 s each on 32 vCPUs (AMD EPYC, Intel Xeon).", "a search by a learned potential (OrbMol-v2, with a cheap continuum and a closed-shell stand-in for the centre), with single points by B3LYP-D4 in C-PCM water in PySCF (41 atoms): 3,254 s on 16 vCPUs (AMD EPYC).", "a search by a learned potential (OrbMol-v2, with a cheap continuum and a closed-shell stand-in for the centre), with single points and forces by B3LYP-D4 in C-PCM water in PySCF (44 atoms): 5,069 s on 16 vCPUs (AMD EPYC).", "def2-TZVPD single points in PySCF, in four functionals in SMD water, and in ωB97M-V also in C-PCM and a vacuum, 8 runs (38 to 41 atoms): 1,341 to 1,953 s each on 16 vCPUs (AMD EPYC, Intel Xeon).", "def2-TZVPD single points in PySCF, in three functionals in SMD water, 2 runs (74 to 77 atoms): 2,083 to 2,432 s each on 60 vCPUs (AMD EPYC, Intel Xeon)."]}